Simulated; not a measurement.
{"formula": "Ag2Cd3Cl8", "space_group": "C2/m", "property": "band gap", "method": {"name": "HSE06, without phonons or spin–orbit coupling, but for the values that name the coupling", "program": "dft", "known_error": "In our tests on 80 compounds of Cu or Ag, HSE06 missed the measured gap by 0.35 eV on average, and was usually too narrow."}, "notes": ["Coordinates of k are in the reciprocal axes of the conventional cell."], "structure": {"cell": {"a": 12.588, "b": 7.905, "c": 6.826, "beta": 112.28}, "sites": [["Ag", "4i", 0.3727, 0, 0.9148], ["Cd", "2a", 0, 0, 0], ["Cd", "4h", 0, 0.2515, 0.5], ["Cl", "4i", 0.1251, 0, 0.7531], ["Cl", "4i", 0.3709, 0, 0.2818], ["Cl", "8j", 0.1214, 0.2263, 0.2675]], "relaxed_in": "r²SCAN+rVV10", "starting_structure": "a calculated one from the Alexandria database"}, "values": {"band_gap_eV": 3.87, "gap_type": "indirect", "valence_top_at": "zone-boundary point k = (1, 0, 0)", "conduction_bottom_at": "Γ", "least_direct_gap_eV": 3.91, "least_direct_gap_at": "Γ", "band_gap_with_spin_orbit_eV": 3.84}, "ground_state": {"method": "r²SCAN+rVV10", "program": "dft", "energy_above_hull_meV_per_atom": 16, "band_gap_eV": 2.87, "magnetic_order": "none"}, "notes_on_the_results": {"notes": ["The gap with spin–orbit coupling is HSE06's, less the 0.03 eV that the coupling takes from the gap in r²SCAN on this structure."]}, "run_times": {"this_property": ["HSE06 single point with band energies (13 atoms, 36 k-points, bands at 6 k-points): 25 s on 16 vCPUs (Intel Xeon 6975P-C).", "r²SCAN single point (13 atoms, 30 k-points): 11 s on 4 vCPUs (Intel Xeon).", "r²SCAN single point (13 atoms, 144 k-points): 8 s on 16 vCPUs (AMD EPYC).", "r²SCAN single point with band energies (13 atoms, 30 k-points, bands at 76 k-points): 13 s on 16 vCPUs (AMD EPYC).", "r²SCAN single point with band energies (13 atoms, 30 k-points, bands at 41 k-points): 19 s on 4 vCPUs (AMD EPYC).", "r²SCAN+SOC single point with band energies (13 atoms, 30 k-points, with a search for the band edges over many further k-points): 17 s on 16 vCPUs (AMD EPYC).", "Together these used 19 vCPU-minutes.", "Of these, the runs added for a study of the band edges with spin–orbit coupling (methods run: r²SCAN, r²SCAN+SOC) used 12 vCPU-minutes.", "A calculation may also rest on runs that weren't added for it."]}}